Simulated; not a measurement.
{"formula": "Ta2Pd3Se8", "space_group": "Pbam", "property": "point defect", "of": {"defect": "Ta on Pd's site", "site": ["Pd", "4g", 0.1406, 0.2782, 0]}, "method": {"name": "r²SCAN supercell at one k-point, searched from several starting structures in PBEsol, corrected for its size, and set against HSE06's band edges", "program": "VASP 6.6.1, with our DFT code for the band edges and the permittivity, and pydefect 0.10.1 for the correction"}, "caution": "Some of these results are doubtful; see the notes after them.", "values": {"host_band_gap_eV": 1.24, "stable_charges": [2, 1, 0], "further_charges_may_be_stable": true, "transition_levels": [{"charges": "+2/+1", "above_valence_band_eV": 0.14, "below_conduction_band_eV": 1.1}, {"charges": "+1/0", "above_valence_band_eV": 1.19, "below_conduction_band_eV": 0.05, "kind": "shallow donor"}], "formation_energy_with_fermi_level_at_valence_band_top_eV": {"+3": -0.01, "+2": -0.12, "+1": 0.02, "0": 1.2}, "formation_energy_with_fermi_level_in_mid_gap_eV": 0.64, "growth_for_these_energies": {"favours_the_defect": "most", "chemical_potentials_from_elements_at_0_K_eV": {"Ta": -1.32, "Pd": -0.22}, "in_equilibrium_with": ["solid TaPd₅ from Alexandria", "solid TaSe₂ from the Materials Project"]}, "opposite_growth": {"chemical_potentials_from_elements_at_0_K_eV": {"Ta": -2.98, "Pd": -0.58}, "in_equilibrium_with": ["solid PdSe from the Materials Project", "solid PdSe₂ from the Materials Project"], "adds_to_formation_energy_eV": 1.29}, "unpaired_electrons": {"+2": 1, "+1": 0}}, "structure": {"cell": {"a": 11.053, "b": 15.456, "c": 3.583}, "sites": [["Pd", "2a", 0, 0, 0], ["Pd", "4g", 0.1406, 0.2782, 0], ["Ta", "4h", 0.2007, 0.8769, 0.5], ["Se", "4g", 0.0322, 0.8434, 0], ["Se", "4g", 0.2223, 0.9996, 0], ["Se", "4h", 0.0679, 0.3759, 0.5], ["Se", "4h", 0.2334, 0.7134, 0.5]], "relaxed_in": "r²SCAN", "starting_structure": "a calculated one from the Materials Project"}, "ground_state": {"method": "r²SCAN", "program": "our DFT code", "energy_above_hull_meV_per_atom": 0, "magnetic_order": "none"}, "notes_on_the_results": {"notes": ["Charges from +3 to +1 were calculated, in a supercell of 78 atoms whose images lie 10.7 Å apart. There, at one mean-value k-point, away from Γ, VASP relaxed 14 defect structures with PBEsol, and then, with r²SCAN, the best at each charge that the defect held. A relaxation stops, often at its first step in the second functional, once it is predicted to gain under 4 meV more in the first or 8 meV in the second, and that gain is counted. One that runs out of steps may have up to 50 meV left. The size correction (after Kumagai and Oba) uses a static permittivity of 11.5 to 17.7 by axis. Of two sites it is on the one that is lowest at a charge of +3, by 0.24 eV in PBEsol. Its other charges were started only there, and on another site its levels may differ.", "Aligned by the mean electrostatic potential, HSE06's valence-band top lies 0.27 eV below r²SCAN's, and its conduction-band bottom 0.18 eV above r²SCAN's, whose gap is 0.79 eV with the supercell's settings. These values leave out spin–orbit coupling, which narrows the ground state's gap by 0.02 eV. Unless it is said below, a deep level stays put while those edges move, so its depth changes by that edge's shift.", "The level (+1/0) is shallow: no supercell had that charge, and a hydrogen-like model with a calculated band mass of 0.65 free-electron masses binds it by roughly 0.05 eV.", "At a charge of +2, with one unpaired electron and 72% of the atoms' spin on three Ta, it has 5 Se at 2.48 to 2.58 Å, where Pd had 5 Se at 2.48 to 2.68 Å and 2 Ta at 2.93 Å (of which 2 Ta are now 3.20 to 3.27 Å away), and lies 0.4 Å off the site. At a charge of +1, it has 5 Se at 2.48 to 2.59 Å and 2 Ta at 3.08 to 3.13 Å, where Pd had 5 Se at 2.48 to 2.68 Å and 2 Ta at 2.93 Å, and lies 0.3 Å off the site.", "Where Ta has a partly filled d or f shell, its levels are less sure, since r²SCAN misplaces such a shell. This method can miss carriers that trap themselves on low-spin Co in its oxides, so it may miss one on Pd here, and a shallow level may in truth be deep. No run was made at a charge of 0, so a deeper state there isn't ruled out. No run was made at a negative charge, since the search stops where PBEsol shows no level of the defect's own for more electrons, so such a state isn't ruled out. That near the valence-band top, and at so high a charge, (+2/+1) may not lie in the gap at all, given the error of the correction for the cell's size.", "With the Fermi level less than 0.06 eV above the valence-band top its energy is below zero, so it would form until it had pushed the Fermi level back.", "At a charge of +3, where it isn't stable, the last carriers may be the band's own, which only so small a cell holds near the defect. The level (+2/+1) lies inside r²SCAN's own valence band, and would leave the gap if it moved with that edge to HSE06's. Only the nearest neighbours are listed, so longer bonds may be left out.", "The remaining notes are on the crystal's structure and ground state.", "At its size, the gap in r²SCAN is typically 20 to 40% too narrow, by our tests, and can be under half the real one."], "on_the_method": {"known_error": "This sort of defect wasn't checked systematically, but donors' levels deeper than 0.1 eV were 0.4 eV from measured ones on average, and anion vacancies' 0.6 eV; formation energies were 0.5 eV off for Schottky and Frenkel pairs, nearly all in halides, and a like calculation of neutral oxygen vacancies was 0.8 eV off."}}, "run_times": {"this_property": ["Our DFT code, r²SCAN single point (26 atoms, 20 k-points): 28 s on 4 vCPUs (AMD EPYC).", "Our DFT code, HSE06 single point with band energies (26 atoms, 24 k-points, bands at 5 k-points): 6.0 min on 32 vCPUs (AMD EPYC).", "Our DFT code, HSE06 single point (26 atoms, 24 k-points): 4.1 min on 32 vCPUs (AMD EPYC).", "Our DFT code, r²SCAN single point with band energies (26 atoms, 32 k-points, bands at 4 k-points): 44 s on 4 vCPUs (AMD EPYC).", "Our DFT code, r²SCAN DFPT Γ-point phonons, permittivity and Born charges with their ground state (26 atoms, 40 k-points, 144-point k-mesh for the density and further k-points of its own for the field's response): 18 s on one H100 GPU.", "pydefect, finite-size charge corrections, 17 runs: 2 to 3 s each on 4 vCPUs, summing to 39 s.", "Its runs, timed or not, include those on the perfect crystal, and any on an element, but not those behind its hull of competing phases."]}}